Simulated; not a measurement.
{"formula": "Ba2CdBr6", "space_group": "P2_1/c", "property": "lattice thermal conductivity", "of": {"temperature_K": 300}, "method": {"name": "the phonons' Boltzmann equation with three-phonon, four-phonon and isotope scattering, and wave-like tunnelling between branches, on forces from r²SCAN+rVV10", "program": "The DFT code, phono3py 4.13 and FourPhonon 1.3, with our own scripts for the force constants", "known_error": "In our test of r²SCAN near 300 K on 7 crystals with such strongly damped phonons, it was typically a factor of 1.4 from the measured value, and mostly too low."}, "notes": ["The crystal is taken as perfectly ordered, and any mixing of its elements on one kind of site, as in a solid solution, would usually lower the conductivity, and greatly if their masses differ widely.", "The conductivity is a mean over directions, for the perfect lattice as it is at 0 K, whether or not that survives to this temperature.", "The force constants were fitted to the forces in 78 randomly displaced supercells, with Born charges found by perturbation theory with r²SCAN.", "The strongest bonds set the cubic forces' share, which says little of a loosely held atom.", "The carriers' medians are weighted by the heat that each mode carries, and that of the free path needn't be the product of the other two. These medians follow whichever modes still carry the heat, so more scattering can raise them.", "Branches are counted from the lowest at each wavevector.", "The phonons' mesh has 405 wavevectors, and a listed mode's share of the heat is that of all its equivalent wavevectors together. The modes nearest Γ also stand for the longer waves that the mesh misses, so their shares, and those of the lowest frequencies, depend on the mesh.", "Tunnelling between branches is in the conductivity, and is left out of the shares of the heat and of the medians.", "An element's sites are numbered in the order in which the structure lists them.", "Wavevectors q are in the reciprocal axes of the conventional cell.", "The remaining notes are on the crystal's structure and ground state.", "The gap of a halide in r²SCAN+rVV10 is typically 25 to 35% too narrow, by our tests."], "caution": "Some of these results are doubtful; see the notes after them.", "structure": {"cell": {"a": 6.917, "b": 8.416, "c": 12.11, "beta": 123.46}, "sites": [["Ba", "4e", 0.2902, 0.1101, 0.7428], ["Cd", "2a", 0, 0, 0], ["Br", "4e", 0.1616, 0.0218, 0.2604], ["Br", "4e", 0.2097, 0.696, 0.0512], ["Br", "4e", 0.3875, 0.1686, 0.0509]], "relaxed_in": "r²SCAN+rVV10", "starting_structure": "a calculated one from the Alexandria database"}, "values": {"conductivity_W_per_m_K": 0.64, "conductivity_by_axis_W_per_m_K": {"a": 0.57, "b": 0.67, "c": 0.62}, "principal_conductivities_W_per_m_K": [0.56, 0.67, 0.7], "isotopically_pure_conductivity_W_per_m_K": 0.65, "conductivity_in_100_nm_grains_W_per_m_K": 0.54, "conductivity_by_axis_within_one_100_nm_grain_W_per_m_K": {"a": 0.49, "b": 0.56, "c": 0.52}, "frequency_below_which_heat_is_carried_in_100_nm_grains_cm-1": {"50%": 24, "90%": 83}, "percent_of_heat_by_the_lowest_three_branches_in_100_nm_grains": 65, "lattice_thermal_diffusivity_mm2_per_s": 0.52, "isochoric_heat_capacity_MJ_per_m3_K": 1.24, "heat_carriers": {"median_free_path_nm": 17, "median_speed_km_per_s": 1.4, "median_lifetime_ps": 11, "percent_of_heat_capacity_that_carries_half_the_heat": 0.6}, "frequency_below_which_heat_is_carried_cm-1": {"50%": 21, "90%": 73}, "percent_of_heat_by_frequency_cm-1": {"0 to 20": 46, "20 to 40": 32, "40 to 60": 9, "60 to 80": 5, "80 to 100": 3, "100 to 120": 3, "over 120": 3}, "percent_of_heat_by_branch": {"1": 25, "2": 24, "3": 23, "4": 3, "5": 3, "6": 2, "7 to 54": 20}, "modes_that_carry_the_most_heat": [{"branch": 3, "at": "q = (0, 1/9, 0)", "equivalent_wavevectors": 2, "frequency_cm-1": 12, "speed_km_per_s": 2.6, "lifetime_ps": 55, "percent_of_heat": 3.9}, {"branch": 3, "at": "q = (1/9, 1/9, −1/5)", "equivalent_wavevectors": 4, "frequency_cm-1": 22, "speed_km_per_s": 2.7, "lifetime_ps": 14, "percent_of_heat": 2.4}, {"branch": 3, "at": "q = (0, 1/9, 1/5)", "equivalent_wavevectors": 4, "frequency_cm-1": 24, "speed_km_per_s": 2.8, "lifetime_ps": 12, "percent_of_heat": 2.3}, {"branch": 3, "at": "q = (1/9, 1/9, 0)", "equivalent_wavevectors": 4, "frequency_cm-1": 22, "speed_km_per_s": 2.8, "lifetime_ps": 11, "percent_of_heat": 2.1}, {"branch": 2, "at": "q = (0, 1/9, 0)", "equivalent_wavevectors": 2, "frequency_cm-1": 8, "speed_km_per_s": 1.8, "lifetime_ps": 65, "percent_of_heat": 2.0}, {"branch": 3, "at": "q = (1/9, 0, −1/5)", "equivalent_wavevectors": 2, "frequency_cm-1": 16, "speed_km_per_s": 2.6, "lifetime_ps": 20, "percent_of_heat": 2.0}, {"branch": 3, "at": "q = (0, 0, 1/5)", "equivalent_wavevectors": 2, "frequency_cm-1": 19, "speed_km_per_s": 2.8, "lifetime_ps": 16, "percent_of_heat": 2.0}, {"branch": 1, "at": "q = (0, 1/9, 0)", "equivalent_wavevectors": 2, "frequency_cm-1": 7, "speed_km_per_s": 1.6, "lifetime_ps": 74, "percent_of_heat": 1.9}], "heat_capacity_weighted_anharmonic_linewidth_percent_of_frequency": 4.9, "cubic_forces_at_classical_thermal_displacements_percent_of_harmonic": 26, "four_phonon_percent_of_heat_carrying_phonons_scattering": 11, "tunnelling_percent_of_conductivity": 28}, "ground_state": {"method": "r²SCAN+rVV10", "program": "dft", "energy_above_hull_meV_per_atom": 10, "magnetic_order": "none"}, "notes_on_the_results": {"notes": ["The direction of the lowest principal value lies 15° from a.", "The conductivity would be 9% higher without four-phonon scattering, and unchanged in the relaxation-time approximation.", "Our own correction for the longest sound waves, which phono3py's mesh samples poorly, gives 11% of the conductivity.", "The grains' walls are taken to scatter every phonon. The conductivity in grains includes 0.18 W/(m K) of tunnelling, which was calculated again with the walls' scattering added to the modes' widths. The values by axis within one grain include tunnelling.", "Tunnelling isn't calculated again for the mean values without four-phonon scattering and with one isotope of each element, but is held at 0.18 W/(m K).", "By the fitted force constants, the lowest optical mode at Γ is 40 cm⁻¹, moving the atoms mostly along a, with 52% of its kinetic energy on Br (24% on Br2 and 20% on Br3), 35% on Cd and 13% on Ba; and the lowest mode of the waves that double the cell, at q = (1/2, 0, 1/2), is 22 cm⁻¹, with 58% of its kinetic energy on Br (37% on Br1 and 10% on Br2), 31% on Ba and 12% on Cd. Under 40 cm⁻¹ the fit can be off by tens of cm⁻¹, and can hide a weak instability. A mode can be low because its atoms are heavy, so these shares needn't show which atom is held most loosely.", "At 300 K its phonons are strongly damped. Heat then also shifts their frequencies, which is left out, and can change the value by a third or more.", "A separate calculation of its harmonic spectrum, by frozen waves, found no imaginary mode at its own wavevectors."]}, "run_times": {"this_property": ["Drawing of randomly displaced supercells: 1 s on 4 vCPUs (Intel Xeon).", "r²SCAN+rVV10 single point, 82 runs: from 6 s (54 atoms, 2 k-points) to 38 s (90 atoms, 4 k-points) on 16 vCPUs, summing to 22 min.", "r²SCAN DFPT permittivity and Born charges with their ground state (18 atoms, 24 k-points, further k-points of its own for the field's response): 39 s on 16 vCPUs (Intel Xeon).", "phono3py and FourPhonon, phonon Boltzmann transport with three-phonon scattering and randomly sampled four-phonon processes, after a fit of force constants to given forces (18 atoms, 405 three-phonon q-points): 6.2 min on 16 vCPUs (Intel Xeon).", "Together these used 7.8 vCPU-hours."]}}